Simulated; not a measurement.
{"property": "hyperfine couplings of a paramagnetic defect, as ESR and ENDOR would see them", "host": "wurtzite GaN", "formula": "GaN", "defect": "an interstitial Mo", "symbol": "Mo_i", "charge": 2, "spin_S": "1", "method": "Every coupling is calculated by DFT, and not measured, in the plane-wave PAW program VASP 6.6.1 (a patched build), with the tensors as in Szász, Hornos, Marsman and Gali (Phys. Rev. B 88, 075202). Each is under its method's name: the screened hybrid HSE06; DD-PBE0, an unscreened hybrid with a share of 1/ε∞ = 0.184 of exact exchange (with ε∞ from r²SCAN in our DFT code); the meta-GGA r²SCAN; or the GGA PBEsol. With less exact exchange a trapped carrier tends to spread further. The cell has 156 sites, on r²SCAN's lattice from our DFT code, with one mean-value k-point, a cutoff of 405 eV and the PAW files Ga_d_GW, Mo_sv_GW and N. The starting structure and the spin came from an earlier search over sites, shapes and spins, in r²SCAN and HSE06 in our DFT code. HSE06 relaxed it at that spin, aiming at forces under 0.05 eV/Å. Each method was then made self-consistent at that one structure and spin, from HSE06's orbitals. To show the one k-point's error, which is probably smaller in the hybrids, PBEsol was also run on a 2×2×2 Monkhorst–Pack mesh. The contact term includes VASP's perturbative term for the core's polarisation at Mo and N, which VASP finds with a GGA's potential in every method. It leaves out the frozen core's polarisation at Ga. No zero-field splitting is given, since this method can't give one for spins on heavier atoms or on separate anions. The calculation is scalar-relativistic, with no spin–orbit coupling, and so has no g shift and no orbital term. It has no vibrations either. Nuclear spins, moments and abundances are from EasySpin's table, after Stone (IAEA INDC(NDS)-0658 and 0650).", "lab_check": "For transition-metal guests' own nuclei, the method missed its check against 28 measured couplings: HSE06's median error in a coupling's size was 39%, with 8 within 30%. DD-PBE0's was 39%, r²SCAN's 51% and PBEsol's 48%. Even the 16 d³ and d⁵ ions of V to Fe, which have little orbital moment, were all too small in size in HSE06, by 30 to 57%. The 5 d⁷ and d⁸ ions of Co, Ni and Cu, whose orbital term is left out, were all too large, by 15 to 216%. For nuclei other than transition-metal guests' own, the method passed its check against 73 measured couplings of 45 centres: HSE06's median error in a coupling's size was 7%, with 65 within 30%. DD-PBE0's was 7%, r²SCAN's 10% and PBEsol's 19%. HSE06's median error in 16 measured quadrupole couplings' sizes was 8%, and 58 of 71 centres had the point group of their source's model. Signs weren't checked, and many of the measured values were read from abstracts or from others' tables. Another 8 measured centres have no finished calculation.", "known_error": "In tests in HSE06 on a few centres, the largest coupling of the atom with the most spin changed by up to 7% in a cell twice as large (5 centres, in SiC, AlN, Si₃N₄ and HfO₂), by up to 3% with a higher cutoff and finer grids (9 centres), and by under 1% when relaxed further (10). In the first two of those tests, weaker couplings changed by up to 11% and 6%. All of those were at the Γ point. For five more centres in smaller cells of InGaZnO₄, In₂O₃ and ZnO, three of them at a mean-value point, the higher cutoff and finer grids changed none by over 4%. In narrower gaps the spin reaches further, and the errors are larger: for Se⁺ in Si, in PBEsol, 512 sites on a mesh changed the nearest Si's coupling by about 20%, and a weaker one by over a factor of two. Each PAW file was tested on a few small radicals or free ions, against all-electron X2C in PySCF in the same functional, with the coupling's operator by our own code. Each isotope below has VASP's error in a for the worst test with s-like spin, and for the worst with pure p or d spin, whose a comes from polarisation alone, where there was such a test. Those errors are percentages of the all-electron HSE06 value, and a positive one lies on the side away from zero. With p or d spin, much of r²SCAN's and PBEsol's difference from HSE06 in a is this error in the core's treatment, so b and the atoms' spins compare the functionals more fairly. The field gradients weren't tested in that way. Quadrupole couplings of B, Zn, Ga, Ge and In may be somewhat off. Searching 47 defects again, with three times the random moves, found a state that was over 0.1 eV lower at 5 of their 154 stable charges (3%), all in oxides.", "definitions": "Couplings are for H = S·A·I, with the state's whole spin S, and include the sign of the isotope's magnetic moment. The isotropic part a is the contact term. The axial part b is half of the dipolar principal value of largest size, so an axial tensor has a + 2b along its axis and a − b across it. At g = 2, 28.0 MHz splits a line by 1 mT. Vzz is the electric field gradient's principal value of largest size, and η is |Vxx − Vyy|/|Vzz|. In the methods other than HSE06, b and Vzz are from the principal values whose axes lie nearest to HSE06's. An atom's spin is the net spin, in electrons, of all the space that is nearer to it than to any other atom, so a vacancy's is shared among its neighbours. The parts by angular momentum are those within its PAW sphere, which misses much of a diffuse orbital and can take in some of a neighbour's. Places are in Å from the defect's middle. They and the axes are in the Cartesian frame of the primitive cell below. A small v is a vacancy.", "notes": ["Spin lies in the d shell of Mo. Except in high-spin d⁵ and octahedral d³, the missing orbital term can change its couplings by up to a factor of three, or even their sign."], "structure_in_HSE06": {"in_words": "One Mo lies between the sites, with 6 N at 2.08 to 2.43 Å and 5 Ga at 2.31 to 2.69 Å. Of the host's other atoms, these have drawn apart: Ga–N from 1.95 to 2.82 Å.", "atoms_as_element_x_y_z_spin": ["Mo 0.00 0.00 0.00 1.47", "N 1.34 -0.77 1.39 0.15", "N -0.17 1.94 1.14 0.06", "N -1.77 -0.82 1.13 0.06", "N -0.31 -1.76 -1.45 0.03", "N 1.38 1.15 -1.44 0.03", "Ga 1.58 -0.91 -1.41 0.00", "Ga -0.21 2.24 -0.90 0.02", "Ga -2.05 -0.94 -0.91 0.02", "N -1.74 1.00 -1.37 0.03", "Ga -0.21 -1.83 1.95 0.01", "Ga 1.49 1.10 1.96 0.01"]}, "spin_on_all_atoms_by_element": {"HSE06": {"Ga": 0.12, "Mo": 1.47, "N": 0.41}, "DD-PBE0": {"Ga": 0.12, "Mo": 1.45, "N": 0.43}, "r²SCAN": {"Ga": 0.11, "Mo": 1.44, "N": 0.44}, "PBEsol": {"Ga": 0.17, "Mo": 1.33, "N": 0.5}, "PBEsol on the mesh": {"Ga": 0.17, "Mo": 1.34, "N": 0.5}}, "isotopes": {"⁹⁵Mo": {"I": "5/2", "γ/2π_MHz/T": -2.788, "Q_barn": -0.022, "natural_abundance_percent": 15.92, "tests_on_radicals": {"with pure d spin": {"all_electron_a_in_HSE06_MHz": 182, "VASP's_error_percent": {"HSE06": -7, "r²SCAN": -14, "PBEsol": -7}}}}, "⁶⁹Ga": {"I": "3/2", "γ/2π_MHz/T": 10.248, "Q_barn": 0.171, "natural_abundance_percent": 60.108, "tests_on_radicals": {"with s-like spin": {"all_electron_a_in_HSE06_MHz": 1783, "VASP's_error_percent": {"HSE06": -1, "r²SCAN": -3, "PBEsol": 0}}, "with pure p spin": {"all_electron_a_in_HSE06_MHz": -310, "VASP's_error_percent": {"HSE06": 22, "r²SCAN": 31, "PBEsol": 5}}, "VASP's_error_in_b_in_HSE06_percent": -2}}, "¹⁴N": {"I": "1", "γ/2π_MHz/T": 3.078, "Q_barn": 0.02044, "natural_abundance_percent": 99.632, "tests_on_radicals": {"with s-like spin": {"all_electron_a_in_HSE06_MHz": 127, "VASP's_error_percent": {"HSE06": 2, "r²SCAN": 13, "PBEsol": 5}}, "with pure p spin": {"all_electron_a_in_HSE06_MHz": 26.2, "VASP's_error_percent": {"HSE06": 6, "r²SCAN": 67, "PBEsol": 22}}, "VASP's_error_in_b_in_HSE06_percent": 3}}}, "about_the_shells": "No symmetry was imposed on the runs. The approximate point group has those of the crystal's operations that keep the nearby atoms within 0.07 Å (0.2 Å in a flexible network, if its bonds match), and the main spins and their couplings within 15%, in HSE06 or on a mesh if one was run. Spins and tensors are averaged over it, since the supercell and its k-point often have less symmetry than the defect. Where they split like nuclei by more than that, the group found is too low. A shell is the nuclei of one element that lie about as far from the defect's middle and whose principal values match within about 5% of the largest, by symmetry or by chance. Its values are their mean, and its place, neighbours and axis are those of one of them. Only the defect's own atoms, those with the most spin and the most strongly coupled are given, and none that lies nearly as close to the defect's image in the next cell. The values are for one frozen structure, whose spin can be gathered on fewer atoms than ESR finds. A real centre that hops or tunnels between like distortions shows their average, and one on another of the host's sites may differ.", "approximate_point_group": "Cs", "shells": [{"nucleus": "⁹⁵Mo", "count": 1, "role": "the defect's own and the one with the most spin in HSE06", "place_Å": "0.00 0.00 0.00", "neighbours": "6 N at 2.08 to 2.43 Å and 5 Ga at 2.31 to 2.69 Å", "spin_on_each_atom": {"HSE06": 1.47, "DD-PBE0": 1.445, "r²SCAN": 1.444, "PBEsol": 1.334, "PBEsol on the mesh": 1.335}, "spin_in_its_sphere_in_HSE06": {"s": 0.005, "p": -0.001, "d": 1.279, "f": 0.001}, "isotropic_a_MHz": {"HSE06": 77.6, "DD-PBE0": 74.7, "r²SCAN": 74.3, "PBEsol": 51.9, "PBEsol on the mesh": 51.9}, "core's_part_of_a_in_HSE06_MHz": 14.1, "axial_b_MHz": {"HSE06": -11.3, "DD-PBE0": -11.2, "r²SCAN": -9.87, "PBEsol": -10.9, "PBEsol on the mesh": -10.9}, "principal_values_in_HSE06_MHz": [96.9, 80.9, 55.1], "axis_of_b_in_HSE06": "0.43 -0.25 0.87", "quadrupole_coupling_eQVzz/h_MHz": {"HSE06": 3.58, "DD-PBE0": 3.58, "r²SCAN": 3.65, "PBEsol": 3.5, "PBEsol on the mesh": 3.47}, "η_in_HSE06": 0.33}, {"nucleus": "⁶⁹Ga", "count": 1, "place_Å": "1.58 -0.91 -1.41", "from_the_nearest_atom_with_the_most_spin_Å": 2.31, "neighbours": "3 N at 1.81 to 2.07 Å, 1 Mo at 2.31 Å and 1 Ga at 2.73 Å", "spin_on_each_atom": {"HSE06": -0.003, "DD-PBE0": -0.002, "r²SCAN": -0.011, "PBEsol": 0.003, "PBEsol on the mesh": 0.003}, "spin_in_its_sphere_in_HSE06": {"s": -0.011, "p": -0.008, "d": 0.005}, "isotropic_a_MHz": {"HSE06": -109, "DD-PBE0": -109, "r²SCAN": -148, "PBEsol": -101, "PBEsol on the mesh": -102}, "axial_b_MHz": {"HSE06": -1.56, "DD-PBE0": -1.35, "r²SCAN": -2.56, "PBEsol": -0.59, "PBEsol on the mesh": -0.54}, "principal_values_in_HSE06_MHz": [-112, -108, -107], "axis_of_b_in_HSE06": "-0.43 0.25 0.86", "quadrupole_coupling_eQVzz/h_MHz": {"HSE06": -84.8, "DD-PBE0": -84.2, "r²SCAN": -83.4, "PBEsol": -81.9, "PBEsol on the mesh": -81.8}, "η_in_HSE06": 0.35}, {"nucleus": "⁶⁹Ga", "count": 2, "place_Å": "-0.21 2.24 -0.90", "from_the_nearest_atom_with_the_most_spin_Å": 2.43, "neighbours": "4 N at 1.83 to 2.06 Å and 1 Mo at 2.43 Å", "spin_on_each_atom": {"HSE06": 0.024, "DD-PBE0": 0.025, "r²SCAN": 0.024, "PBEsol": 0.029, "PBEsol on the mesh": 0.03}, "spin_in_its_sphere_in_HSE06": {"s": -0.003, "p": 0.001, "d": 0.015}, "isotropic_a_MHz": {"HSE06": -30.5, "DD-PBE0": -26.9, "r²SCAN": -28.8, "PBEsol": -8.49, "PBEsol on the mesh": -9.32}, "axial_b_MHz": {"HSE06": 4.36, "DD-PBE0": 4.42, "r²SCAN": 4.53, "PBEsol": 4.62, "PBEsol on the mesh": 4.66}, "principal_values_in_HSE06_MHz": [-35.2, -34.6, -21.8], "axis_of_b_in_HSE06": "-0.07 0.97 -0.25", "quadrupole_coupling_eQVzz/h_MHz": {"HSE06": -60.1, "DD-PBE0": -59.9, "r²SCAN": -59.3, "PBEsol": -59.2, "PBEsol on the mesh": -59.3}, "η_in_HSE06": 0.18}, {"nucleus": "⁶⁹Ga", "count": 1, "place_Å": "2.97 -1.71 1.81", "from_the_nearest_atom_with_the_most_spin_Å": 3.88, "neighbours": "4 N at 1.93 to 1.96 Å", "spin_on_each_atom": {"HSE06": 0.013, "DD-PBE0": 0.014, "r²SCAN": 0.014, "PBEsol": 0.017, "PBEsol on the mesh": 0.017}, "spin_in_its_sphere_in_HSE06": {"s": 0.003, "p": 0.005, "d": 0.003}, "isotropic_a_MHz": {"HSE06": 29.9, "DD-PBE0": 32.4, "r²SCAN": 36.1, "PBEsol": 41.9, "PBEsol on the mesh": 43.6}, "axial_b_MHz": {"HSE06": 2.18, "DD-PBE0": 2.25, "r²SCAN": 2.34, "PBEsol": 2.46, "PBEsol on the mesh": 2.46}, "principal_values_in_HSE06_MHz": [34.3, 28.4, 27.0], "axis_of_b_in_HSE06": "0.72 -0.41 0.56", "quadrupole_coupling_eQVzz/h_MHz": {"HSE06": 5.25, "DD-PBE0": 5.21, "r²SCAN": 5.05, "PBEsol": 5.13, "PBEsol on the mesh": 5.15}, "η_in_HSE06": 0.32}, {"nucleus": "⁶⁹Ga", "count": 2, "place_Å": "3.00 1.98 -0.76", "from_the_nearest_atom_with_the_most_spin_Å": 3.68, "neighbours": "4 N at 1.94 to 1.96 Å", "spin_on_each_atom": {"HSE06": 0.007, "DD-PBE0": 0.007, "r²SCAN": 0.008, "PBEsol": 0.009, "PBEsol on the mesh": 0.009}, "spin_in_its_sphere_in_HSE06": {"s": 0.003, "p": 0.005, "d": 0.001}, "isotropic_a_MHz": {"HSE06": 28.9, "DD-PBE0": 30.4, "r²SCAN": 33.7, "PBEsol": 37.2, "PBEsol on the mesh": 37.3}, "axial_b_MHz": {"HSE06": 1.73, "DD-PBE0": 1.78, "r²SCAN": 1.85, "PBEsol": 1.97, "PBEsol on the mesh": 1.99}, "principal_values_in_HSE06_MHz": [32.4, 27.4, 27.0], "axis_of_b_in_HSE06": "0.81 0.51 0.31", "quadrupole_coupling_eQVzz/h_MHz": {"HSE06": 6.65, "DD-PBE0": 6.56, "r²SCAN": 6.3, "PBEsol": 6.3, "PBEsol on the mesh": 6.31}, "η_in_HSE06": 0.76}, {"nucleus": "⁶⁹Ga", "count": 2, "place_Å": "1.39 1.11 -3.43", "from_the_nearest_atom_with_the_most_spin_Å": 3.87, "neighbours": "4 N at 1.91 to 1.99 Å", "spin_on_each_atom": {"HSE06": 0.001, "DD-PBE0": 0.001, "r²SCAN": 0.002, "PBEsol": 0.002, "PBEsol on the mesh": 0.002}, "spin_in_its_sphere_in_HSE06": {"s": 0.001}, "isotropic_a_MHz": {"HSE06": 6.13, "DD-PBE0": 6.74, "r²SCAN": 8.2, "PBEsol": 9.68, "PBEsol on the mesh": 9.39}, "axial_b_MHz": {"HSE06": 0.56, "DD-PBE0": 0.57, "r²SCAN": 0.62, "PBEsol": 0.58, "PBEsol on the mesh": 0.57}, "principal_values_in_HSE06_MHz": [7.26, 5.74, 5.38], "axis_of_b_in_HSE06": "-0.32 -0.18 0.93", "quadrupole_coupling_eQVzz/h_MHz": {"HSE06": 19.8, "DD-PBE0": 19.6, "r²SCAN": 19.3, "PBEsol": 19.0, "PBEsol on the mesh": 19.1}, "η_in_HSE06": 0.85}, {"nucleus": "¹⁴N", "count": 2, "place_Å": "-0.17 1.94 1.14", "from_the_nearest_atom_with_the_most_spin_Å": 2.25, "neighbours": "4 Ga at 1.99 to 2.06 Å and 1 Mo at 2.25 Å", "spin_on_each_atom": {"HSE06": 0.058, "DD-PBE0": 0.059, "r²SCAN": 0.062, "PBEsol": 0.063, "PBEsol on the mesh": 0.063}, "spin_in_its_sphere_in_HSE06": {"s": 0.002, "p": 0.029}, "isotropic_a_MHz": {"HSE06": 1.65, "DD-PBE0": 1.66, "r²SCAN": 3.36, "PBEsol": 1.73, "PBEsol on the mesh": 1.68}, "core's_part_of_a_in_HSE06_MHz": -1.17, "axial_b_MHz": {"HSE06": 1.28, "DD-PBE0": 1.29, "r²SCAN": 1.29, "PBEsol": 1.29, "PBEsol on the mesh": 1.29}, "principal_values_in_HSE06_MHz": [4.22, 0.57, 0.16], "axis_of_b_in_HSE06": "0.30 -0.07 0.95", "quadrupole_coupling_eQVzz/h_MHz": {"HSE06": -0.61, "DD-PBE0": -0.6, "r²SCAN": -0.57, "PBEsol": -0.58, "PBEsol on the mesh": -0.59}, "η_in_HSE06": 0.49}, {"nucleus": "¹⁴N", "count": 1, "place_Å": "1.34 -0.77 1.39", "from_the_nearest_atom_with_the_most_spin_Å": 2.08, "neighbours": "3 Ga at 1.93 to 1.96 Å and 1 Mo at 2.08 Å", "spin_on_each_atom": {"HSE06": 0.149, "DD-PBE0": 0.152, "r²SCAN": 0.153, "PBEsol": 0.163, "PBEsol on the mesh": 0.163}, "spin_in_its_sphere_in_HSE06": {"s": 0.002, "p": 0.081}, "isotropic_a_MHz": {"HSE06": 0.95, "DD-PBE0": 0.73, "r²SCAN": 4.55, "PBEsol": 0.22, "PBEsol on the mesh": 0.22}, "core's_part_of_a_in_HSE06_MHz": -3.32, "axial_b_MHz": {"HSE06": -1.9, "DD-PBE0": -1.9, "r²SCAN": -1.79, "PBEsol": -1.89, "PBEsol on the mesh": -1.9}, "principal_values_in_HSE06_MHz": [2.87, -2.84, 2.83], "axis_of_b_in_HSE06": "0.67 -0.39 0.63", "quadrupole_coupling_eQVzz/h_MHz": {"HSE06": -1.38, "DD-PBE0": -1.39, "r²SCAN": -1.42, "PBEsol": -1.34, "PBEsol on the mesh": -1.33}, "η_in_HSE06": 0.21}], "agreement_between_methods": {"about": "Each is against HSE06. The overlap is 1 − Σ|s − s′|/Σ(|s| + |s′|) over all atoms, and is 1 where their spins are the same. The counts and the mean are over the shells above that have a principal value of 5 MHz or more in HSE06, and the mean is of the changes' sizes, in the principal value whose axis lies nearest to that of HSE06's largest.", "DD-PBE0": {"overlap_of_the_atoms'_spins": 0.99, "shells_with_the_same_sign_of_a": "6 of 6", "same_strongest_shell": true, "mean_change_in_the_largest_principal_value_percent": 6}, "r²SCAN": {"overlap_of_the_atoms'_spins": 0.98, "shells_with_the_same_sign_of_a": "6 of 6", "same_strongest_shell": true, "mean_change_in_the_largest_principal_value_percent": 18}, "PBEsol": {"overlap_of_the_atoms'_spins": 0.93, "shells_with_the_same_sign_of_a": "6 of 6", "same_strongest_shell": true, "mean_change_in_the_largest_principal_value_percent": 35}}, "host_crystal": {"space_group": "P6_3mc", "primitive_cell_Å": ["3.1839 0.0000 0.0000", "-1.5920 2.7574 0.0000", "0.0000 0.0000 5.1846"], "supercell_matrix": [[3, -1, 1], [-2, -3, 2], [1, -2, -2]], "nearest_image_Å": 12.6}, "run_times": ["a rough start in PBEsol or PBEsol+U, an HSE06 relaxation, and the couplings in HSE06 and then in the three other methods, and in PBEsol on a mesh, in VASP (157 atoms): 30,073 s on 32 vCPUs (Intel Xeon)."]}